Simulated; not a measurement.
{"formula": "C10H5Ag2N3O4", "space_group": "Cc", "property": "refractive index and optical absorption", "method": {"name": "r²SCAN+rVV10 by independent particles, moved to HSE06's gap, without excitons, local fields, phonons or spin–orbit coupling", "program": "dft", "known_error": "In our tests on 54 crystals with direct gaps over 1.2 eV, it missed the refractive index measured below the gap by 3% on average, while Abbe numbers were about a quarter too high, and absorption near the edge was often only half the measured."}, "notes": ["Local fields, which are strong in a molecule or a molecular ion, would lower the index most along its bonds, and can halve the birefringence, though they hardly changed a carbonate's.", "The onsets share the error of HSE06's gap. In our tests on 80 compounds of Cu or Ag, HSE06 missed the measured gap by 0.35 eV on average, and was usually too narrow.", "Coordinates of k are in the reciprocal axes of the conventional cell.", "The remaining notes are on the crystal's structure and ground state.", "r²SCAN+rVV10 puts Cu's and Ag's filled d levels too high, so such a compound's gap is typically 0.6 to 1.1 eV too narrow, and can close."], "caution": "The crystal's structure or ground state is in some doubt; see the notes after the results.", "values": {"refractive_index_at_long_wavelengths": 1.93, "electronic_permittivity": 3.73, "refractive_index_at_589_nm": 2.01, "refractive_index_at_589_nm_by_polarisation": {"at 32° from c": 1.65, "at 40° from a": 2.16, "along b": 2.17}, "birefringence_at_long_wavelengths": 0.445, "birefringence_at_589_nm": 0.521, "abbe_number": 14, "onset_of_direct_absorption_at_1_per_μm_eV": 3.38, "onset_above_band_gap_eV": 0.13, "onset_of_direct_absorption_at_10_per_μm_eV": 3.63, "direct_absorption_at_589_nm_per_μm": 0, "efficiency_of_an_ideal_solar_cell_0.5_μm_thick_by_direct_absorption_percent": 1.9}, "structure": {"cell": {"a": 5.039, "b": 19.83, "c": 10.337, "beta": 98.32}, "sites": [["Ag", "4a", 0, 0.0883, 0], ["Ag", "4a", 0.128, 0.275, 0.6564], ["C", "4a", 0.0466, 0.4564, 0.2461], ["C", "4a", 0.0533, 0.3338, 0.3019], ["C", "4a", 0.0624, 0.056, 0.5939], ["C", "4a", 0.1127, 0.248, 0.9904], ["C", "4a", 0.1331, 0.1554, 0.3214], ["C", "4a", 0.16, 0.2292, 0.3374], ["C", "4a", 0.1694, 0.1113, 0.6637], ["C", "4a", 0.3569, 0.2698, 0.4088], ["C", "4a", 0.421, 0.1067, 0.7401], ["C", "4a", 0.4247, 0.0098, 0.1749], ["O", "4a", 0.1791, 0.309, 1.0032], ["O", "4a", 0.2535, 0.1992, 0.0421], ["O", "4a", 0.3329, 0.1179, 0.3755], ["O", "4a", 0.4324, 0.3699, 0.7578], ["N", "4a", 0.1865, 0.004, 0.0982], ["N", "4a", 0.2846, 0.3354, 0.3854], ["N", "4a", 0.4715, 0.2297, 0.7722], ["H", "4a", 0.0216, 0.4413, 0.6785], ["H", "4a", 0.0557, 0.1578, 0.6539], ["H", "4a", 0.2426, 0.4642, 0.303], ["H", "4a", 0.372, 0.4401, 0.0306], ["H", "4a", 0.4823, 0.1472, 0.4282]], "relaxed_in": "r²SCAN+rVV10", "starting_structure": "a measured one from the Crystallography Open Database"}, "ground_state": {"method": "r²SCAN+rVV10", "program": "dft", "energy_above_hull_meV_per_atom": 222, "magnetic_order": "none"}, "notes_on_the_results": {"notes": ["Every transition is moved up by 0.98 eV, which makes the least direct gap 3.30 eV, as in HSE06. The band gap in HSE06 is 3.25 eV, and without phonons nothing is absorbed between the two.", "The transition across r²SCAN+rVV10's least direct gap, at the zone-boundary point k = (0, 1, 0), is weak: its Kane energy 2|p|²/m is 0.09 eV, as a mean over polarisations. The first transition at that point whose mean Kane energy is 1 eV or more lies 0.90 eV higher.", "Some polarisation reaches 1 per μm at 3.33 eV, and at 3.48 eV all of them do, a spread of 0.15 eV. The first polarisation lies along b and the last at 30° from c, 90° apart.", "Up to 10 eV, the mean ε₂, smoothed by 0.1 eV, has peaks of 4.7 at 4.4 eV, 3.0 at 4.9 eV, 2.4 at 6.8 eV and 3.0 at 8.2 eV.", "The remaining notes are on the crystal's structure and ground state.", "Its volume ends 6% smaller than in the measured structure from which it began."]}, "run_times": {"this_property": ["HSE06 single point with band energies (48 atoms, 20 k-points, bands at 5 k-points): 61 s on 16 vCPUs (AMD EPYC).", "r²SCAN+rVV10 single point with independent-particle optics (48 atoms, 45 k-points, 243 bands, k·p interpolation between the k-points): 63 s on 16 vCPUs (AMD EPYC).", "r²SCAN+rVV10 single point with independent-particle optics (48 atoms, 45 k-points, 1 k-point for the optics, 64 empty bands): 51 s on 16 vCPUs (AMD EPYC).", "Together these used 47 vCPU-minutes."]}}